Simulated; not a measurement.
{"formula": "CdGeAs2", "space_group": "I-42d", "property": "point defect", "of": {"defect": "As on Cd's site"}, "method": {"name": "DD-RSH-CAM supercell at one k-point, with the atoms held where r²SCAN+rVV10 left them after a search in PBEsol, and corrected for its size", "program": "VASP 6.6.1, with our DFT code for the band gap and the permittivities, and pydefect 0.10.1 for the correction", "known_error": "This sort of defect wasn't checked systematically, but donors' levels deeper than 0.1 eV were 0.4 eV from measured ones on average, and anion vacancies' 0.2 eV."}, "notes": ["Those differ slightly, which adds to the error of any difference between the runs, and can by itself fail a check.", "VASP then ran DD-RSH-CAM on four of the defect's structures and on the perfect cell, with the atoms held. Those are the states that were stable in r²SCAN or might become so, and the hybrid hasn't tested any other charge. The valence-band top is the perfect cell's highest level, moved by r²SCAN's step from its k-point to the true top, and the gap of 0.6 eV is DD-RSH-CAM's by our DFT code. DD-RSH-CAM's share of exact exchange falls from 100% at short range to 7% at long range, which is the inverse of the crystal's electronic permittivity, and is half way between at 0.4 Å.", "A shallow level's depth isn't the hybrid's own, since the model takes its mass and permittivity from the study in r²SCAN."], "caution": "Some of these results are doubtful; see the notes after them.", "values": {"host_band_gap_eV": 0.59, "stable_charges": [1, 0], "transition_levels": [{"charges": "+1/0", "above_valence_band_eV": 0.59, "below_conduction_band_eV": 0.0, "kind": "shallow donor"}]}, "structure": {"cell": {"a": 5.957, "c": 11.236}, "sites": [["Cd", "4a", 0, 0, 0], ["Ge", "4b", 0, 0, 0.5], ["As", "8d", 0.2784, 0.25, 0.125]], "relaxed_in": "r²SCAN+rVV10", "starting_structure": "a calculated one from the Materials Project"}, "ground_state": {"method": "r²SCAN+rVV10", "program": "our DFT code", "energy_above_hull_meV_per_atom": 0, "magnetic_order": "none"}, "notes_on_the_results": {"notes": ["Charges from +3 to −1 were calculated, in a supercell of 48 atoms whose images lie 11.0 Å apart. There, at one mean-value k-point, away from Γ, VASP relaxed 16 defect structures with PBEsol, and then, with r²SCAN+rVV10, the best at each charge that the defect held. A relaxation stops, often at its first step in the second functional, once it is predicted to gain under 4 meV more in the first or 8 meV in the second, and that gain is counted. One that runs out of steps may have up to 50 meV left. The size correction (after Kumagai and Oba) uses a static permittivity of 15.2 to 15.7 by axis, from our DFT code's perturbation theory with r²SCAN. That functional gives this crystal a direct gap of only 0.18 eV, so the permittivity is a rough one, from a coarse k-mesh that avoids the points of high symmetry.", "As the Fermi level rises through the gap, the defect's charge goes from +1 to 0. (+1/0) is shallow: no deeper state of its electron was found, and a hydrogen-like model with a calculated band mass of 0.055 free-electron masses binds it by under 0.01 eV. No negative state was found to be stable in the gap (though the crossing (+1/−1) lies only 0.22 eV inside the conduction band).", "Counting from the valence-band top, the study from r²SCAN+rVV10's energies, in HSE06's gap of 0.5 eV, has (+1/0) shallow, under 0.01 eV from the conduction-band bottom by a hydrogen-like model.", "At a charge of +1, it has 4 As at 2.57 to 2.63 Å, where Cd had 4 As at 2.63 Å.", "Places off the site weren't searched at a charge of +3, and so small an ion may lie lower at one. With so narrow a gap in r²SCAN the bands are far from parabolic, so the band mass is rough, and so is a shallow level's depth. Only the nearest neighbours are listed, so longer bonds may be left out.", "The remaining notes are on the crystal's structure and ground state.", "In r²SCAN+rVV10, a gap as narrow as this crystal's is often half the real one, or less."]}, "run_times": {"this_property": ["Our DFT code, r²SCAN DFPT permittivity and Born charges with their ground state (8 atoms, 200 k-points, further k-points of its own for the field's response): 86 s on 16 vCPUs (AMD EPYC).", "Our DFT code, RPA@r²SCAN dielectric matrix at one q-point with its ground state (8 atoms, 4 k-points, 832 empty bands, 150 eV screening cutoff): 15 s on 16 vCPUs (AMD EPYC).", "Our DFT code, DD-RSH-CAM single point (8 atoms, 75 k-points): 41 s on 16 vCPUs (AMD EPYC).", "Our DFT code, DD-RSH-CAM's screened stand-in single point with band energies (8 atoms, 75 k-points, bands at 3 k-points): 56 s on 16 vCPUs (AMD EPYC).", "Our DFT code, r²SCAN single point, 2 runs (8 atoms): 5 s (75 k-points) and 8 s (200 k-points) on 4 vCPUs (AMD EPYC).", "Our DFT code, r²SCAN single point with band energies, 4 runs (8 atoms): from 6 s (147 k-points, bands at 3 k-points) to 13 s (5×5×5 k-mesh, bands at 4 k-points) on 4 vCPUs (AMD EPYC), summing to 39 s.", "Our DFT code, HSE06 single point (8 atoms, 75 k-points): 23 s on 16 vCPUs (AMD EPYC).", "Our DFT code, HSE06 single point with band energies (8 atoms, 75 k-points, bands at 3 k-points): 57 s on 16 vCPUs (AMD EPYC).", "Our DFT code, r²SCAN DFPT permittivity and Born charges with their ground state (8 atoms, 75 k-points): 13 min on 4 vCPUs (AMD EPYC).", "Our DFT code, r²SCAN DFPT Γ-point phonons with their ground state (8 atoms, 75 k-points): 9.9 min on 16 vCPUs (AMD EPYC).", "pydefect, finite-size charge corrections, 20 runs: 2 to 3 s each on 4 vCPUs, summing to 46 s.", "Its runs, timed or not, include those on the perfect crystal, and the semilocal search for the defect's structures."]}}